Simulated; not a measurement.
{"formula": "CoPdCu", "space_group": "P4/nmm", "property": "Bader charges", "method": {"name": "r²SCAN, with Bader's analysis of the density", "program": "our DFT code", "known_error": "In our tests on over 100 crystals, our DFT code's and VASP's mean charges of an element differed by 0.01 e in the median, and by about 0.3 e at most, in perchlorates, where our DFT code's match a calculation with all the electrons."}, "notes": ["A Bader charge is not an oxidation state: in a salt it's usually smaller, and in an alloy it also counts how the atoms share the space.", "Our own script averages the atoms' charges, and gives any maximum of the density on a bond between two like atoms of a non-metal or metalloid to those atoms.", "Electrons between the atoms, as in an electride, count as an atom's unless the density has a maximum there.", "The remaining notes are on the crystal's structure and ground state.", "r²SCAN puts the magnetic metals Cr, Fe and Co too low in energy beside many of their compounds, so one that has been made can seem unstable, most of all where that element is among its competing phases.", "r²SCAN can give a metal moments that are too large, or that the real one lacks, and can choose the wrong order."], "caution": "The crystal's structure or ground state is in some doubt; see the notes after the results.", "structure": {"origin_choice": 2, "cell": {"a": 2.899, "c": 9.005}, "sites": [["Co", "2c", 0.25, 0.25, 0.0661], ["Pd", "2c", 0.25, 0.25, 0.7521], ["Cu", "2c", 0.25, 0.25, 0.4264]], "relaxed_in": "r²SCAN", "starting_structure": "a calculated one from the Alexandria database"}, "values": {"mean_charges_e": {"Co": 0.24, "Pd": -0.37, "Cu": 0.13}, "mean_basin_volumes_Å3": {"Co": 10.8, "Pd": 15.8, "Cu": 11.2}}, "ground_state": {"method": "r²SCAN", "program": "our DFT code", "energy_above_hull_meV_per_atom": 65, "magnetic_order": "ferromagnetic"}, "notes_on_the_results": {"notes": ["The remaining notes are on the crystal's structure and ground state.", "The crystal's relaxation moved far from the starting structure.", "The crystal's relaxation began in space group P2_1/m with 6 atoms in the primitive cell, and ended within 0.03 Å of the higher symmetry of space group P4/nmm."]}, "run_times": {"this_property": ["Our DFT code, r²SCAN single point with Bader charges (6 atoms, 1,152 k-points, spin-polarised): 1.9 min on 4 vCPUs (Intel Xeon)."]}}